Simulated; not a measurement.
{"formula": "Na2MoO4", "space_group": "Fd-3m", "property": "the electronic and static permittivities, Born charges and optical vibrations at Γ", "method": {"name": "a repeat of the dielectric response, starting from the crystal as relaxed in r²SCAN", "program": "VASP 6.6.1", "run_in": "r²SCAN", "the_first_calculation_was_run_in": "r²SCAN", "as_run": ["VASP calculated the response to a field from finite fields, and the vibrations at Γ from displacements in r²SCAN, for the crystal as our DFT code relaxed it."], "by_quantity": ["birefringence: r²SCAN, of the electrons alone, at long wavelengths; in size", "refractive index: r²SCAN, of the electrons alone, at long wavelengths"], "the_first_calculation_in_general": "Perturbation theory gives the electronic permittivity and, except in most magnets, the Born charges. Where it can't take the ground state's functional, another stands in. Harmonic vibrations give the ions' part. Against measurements, r²SCAN's electronic permittivity was typically 5% off (HSE06's 2%), at worst 31% high or 66% low, and the top frequency 3%. Across 120 crystals, r²SCAN's static permittivity was typically 4% off below 20, and 21% above. Our DFT code gives the electrons' response and force constants. A repeat uses VASP. Our own scripts take slopes where runs give only forces or Berry phases, impose symmetry and sum rules, find the modes, and apply Gonze and Lee's formulas.", "caveats": ["VASP's response to a field is on a fixed k-mesh, and unlike our DFT code's has no test of its own error."]}, "notes": ["VASP calculated the response to a field from finite fields, and the vibrations at Γ from displacements in r²SCAN, for the crystal as our DFT code relaxed it.", "VASP's response to a field is on a fixed k-mesh, and unlike our DFT code's has no test of its own error. We set its finite fields up to 2.5 times as strong as those from which VASP warns of tunnelling."], "structure": {"origin_choice": 2, "cell": {"a": 9.067}, "sites": [["Na", "16c", 0, 0, 0], ["Mo", "8b", 0.375, 0.375, 0.375], ["O", "32e", 0.2621, 0.2621, 0.2621]], "relaxed_in": "r²SCAN", "starting_structure": "a measured one from the Crystallography Open Database"}, "values": {"electronic_permittivity": 2.79, "static_permittivity": 5.8, "refractive_index": 1.671, "birefringence": 0, "lowest_optical_vibration_at_Γ_in_cm⁻¹": 123, "highest_vibration_at_Γ_without_the_longitudinal_shift_in_cm⁻¹": 912, "highest_vibration_at_Γ_with_the_longitudinal_shift_in_cm⁻¹": 918}, "notes_on_the_results": {"notes": ["Electronic permittivity ε∞, with the ions held: 2.79. Well below the gap and above the vibrations, the mean gives a refractive index of 1.671.", "Born charges in e, as means over directions: Na +1.24 (principal values +0.76, +1.47 and +1.47), Mo +3.35, O −1.45 (principal values −2.62, −0.87 and −0.87).", "Static permittivity, with the ions free and the cell held: 5.84. Of the 3.04 that the ions add to the mean, 1.39 comes from the vibration at 229 cm⁻¹ (kinetic energy 92% Na), 0.67 from that at 181 cm⁻¹ (79% Na and 17% Mo) and 0.52 from that at 838 cm⁻¹ (79% O and 21% Mo). The polar vibrations' mean frequency, weighted by what each adds and taken over inverse squares, is 241 cm⁻¹.", "Optical vibrations at Γ, without the longitudinal shift, in cm⁻¹: 123 (×3), 126 (×3), 179 (×3), 181* (×3), 206 (×2), 229* (×3), 246 (×3), 287, 310 (×2), 313* (×3), 378 (×2), 388 (×3), 820 (×3), 838* (×3), 906, 912. Those marked * are infrared-active. The lowest one's kinetic energy is 69% Mo and 31% O, and the highest one's 100% O. With the field that a long polar wave brings, the highest frequency in any direction is 918 cm⁻¹, and that vibration's kinetic energy is 79% O and 20% Mo."]}, "run_times": {"this_calculation": ["VASP, r²SCAN finite-field permittivity and Born charges with their ground state (14 atoms, 3×3×3 k-mesh): 25 min on 16 vCPUs (AMD EPYC).", "VASP, r²SCAN forces in one displaced cell for Γ phonons, 6 runs (14 atoms, 4×4×4 k-mesh): 89 s to 2.2 min each on 16 vCPUs, summing to 11 min.", "Together these used 9.6 vCPU-hours."]}}